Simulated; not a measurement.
{"formula": "SnS2", "space_group": "P-3m1", "property": "Raman spectrum", "method": {"name": "harmonic modes at Γ, from force constants by displacements in r²SCAN+rVV10, and Born charges and Raman tensors by perturbation theory in r²SCAN, with Placzek's formula for a powder's areas at 532 nm and 300 K, off resonance", "program": "Our DFT code, with our own scripts for the modes, their symmetries and their areas", "known_error": "In our tests on 40 insulators, half of 110 measured Raman lines were met within 1.4%, and nine in ten within 7%; the line of largest area was the one that is measured strongest in 8 of 10 crystals (whose spectra we took from memory), and no efficiency was set against a measured one."}, "notes": ["Strongest means of largest area. Widths aren't calculated, and a narrow line may stand taller.", "The values leave out spin–orbit coupling.", "The remaining notes are on the crystal's structure and ground state.", "The gap in r²SCAN+rVV10 is typically 20 to 30% too narrow, by our tests."], "caution": "Some of these results are doubtful; see the notes after them.", "values": {"lines_allowed_by_symmetry": 2, "strongest_line_cm-1": 318, "strongest_line_percent_of_area": 99, "strongest_line_efficiency_1e-9_per_cm_per_sr": 6300, "total_efficiency_1e-9_per_cm_per_sr": 6400, "lines": [{"frequency_cm-1": 210, "symmetry": "Eg", "area_percent_of_strongest": 1, "kinetic_energy_and_motion": "S 100%"}, {"frequency_cm-1": 318, "symmetry": "A1g", "area_percent_of_strongest": 100, "kinetic_energy_and_motion": "S 100%"}], "optical_modes_by_where_symmetry_allows_them": {"Raman": "A1g + Eg", "infrared": "A2u + Eu"}, "mean_electronic_permittivity": 6.72}, "measured": ["The measured highest infrared-active phonon that isn't an LO mode is 339 cm⁻¹, at room temperature, by far-infrared reflectivity, on a single crystal (Mitrinovic, Fizika, 1978).", "A measured frequency includes anharmonicity, which a harmonic one leaves out, and a mode that the measurement doesn't see can lie higher.", "Measured: electronic permittivity 5.7 (along c).", "Measured: electronic permittivity 7.6 (in the basal plane, infrared reflectivity).", "Measured: electronic permittivity 7.6 (in the basal plane)."], "structure": {"cell": {"a": 3.661, "c": 5.965}, "sites": [["Sn", "1a", 0, 0, 0], ["S", "2d", "1/3", "2/3", 0.2455]], "relaxed_in": "r²SCAN+rVV10", "starting_structure": "a measured one from the Crystallography Open Database"}, "ground_state": {"method": "r²SCAN+rVV10", "program": "our DFT code", "energy_above_hull_meV_per_atom": 0, "magnetic_order": "none"}, "repeats": [{"of": "the Raman spectrum", "report": ["The force constants were calculated again, by displacements in VASP with r²SCAN+rVV10, on the first calculation's structure, with no atom relaxed again. The highest mode lies at 344 cm⁻¹. The line at 318 cm⁻¹ moves to 318. Both programs then gave strengths in PBEsol, VASP from the permittivity with the atoms moved along a mode, and VASP's is 0.99 times our DFT code's for the line at 318 cm⁻¹. With the new frequencies, the strongest line is then at 318 cm⁻¹, and has an efficiency of 6243 × 10⁻⁹ per cm and steradian. VASP repeated the strength of one line alone, and any other line keeps the first calculation's, at its new frequency. A repeated strength is our DFT code's in r²SCAN, scaled by the two programs' ratio in PBEsol, so an error that our DFT code makes only in r²SCAN would go unseen.", "A value that rests on strengths which weren't repeated (here the scattering efficiency of all the Raman lines above 50 cm⁻¹, longitudinal ones aside; the share of the strongest Raman line in the spectrum's area) isn't checked by this."], "run_times": {"this_calculation": ["Our DFT code, PBEsol DFPT Raman tensors and χ⁽²⁾ with their ground state (3 atoms, 196 k-points, 847-point k-mesh for the density and further k-points of its own for the field's response): 18 s on 16 vCPUs (AMD EPYC)."]}}], "notes_on_the_results": {"notes": ["In the vibration at 318 cm⁻¹, with the largest move of an atom taken as 0.1 Å, the first-order changes of length include +0.06 Å for Sn–S (2.57 Å long).", "With a least direct gap of only 2.20 eV in r²SCAN+rVV10, the Raman strengths are rough, and in our test a gap of 1.2 eV gave ZnO the wrong strongest line. They grow fast as a gap narrows, so any error in the gap shows in them, and a laser of 2.33 eV that is near the real gap, or above it, gives other strengths, by resonance.", "A separate calculation of its harmonic spectrum, by frozen waves, found no imaginary mode at its own wavevectors."]}, "run_times": {"this_property": ["Our DFT code, r²SCAN+rVV10 finite-difference Γ-point phonons with their ground state (3 atoms, 243 k-points): 19 s on 4 vCPUs (AMD EPYC).", "Our DFT code, r²SCAN DFPT permittivity and Born charges with their ground state (3 atoms, 243 k-points, further k-points of its own for the field's response): 18 s on 4 vCPUs (AMD EPYC).", "Our DFT code, r²SCAN DFPT Raman tensors and χ⁽²⁾ with their ground state (3 atoms, 196 k-points, 600-point k-mesh for the density and further k-points of its own for the field's response): 18 s on 16 vCPUs (AMD EPYC).", "Together these used 7.3 vCPU-minutes."]}}